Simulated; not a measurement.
{"formula": "SnTe3O8", "space_group": "Ia-3", "property": "point defect", "of": {"defect": "interstitial O"}, "method": {"name": "HSE06 supercell at one k-point, with the atoms held where r²SCAN left them after a search in PBEsol, and corrected for its size", "program": "VASP 6.6.1, with our DFT code for the band gap and the permittivities, and pydefect 0.10.1 for the correction"}, "notes": ["Only its likeliest places were calculated, so a lower one may have been missed. Only the nearest neighbours are listed, so longer bonds may be left out.", "The remaining notes are on the crystal's structure and ground state.", "The gap in r²SCAN is typically 20 to 30% too narrow, by our tests."], "caution": "Some of these results are doubtful; see the notes after them.", "structure": {"cell": {"a": 11.256}, "sites": [["Sn", "8a", 0, 0, 0], ["Te", "24d", 0.2024, 0, 0.25], ["O", "16c", 0.1662, 0.1662, 0.1662], ["O", "48e", 0.0674, 0.1391, 0.5966]], "relaxed_in": "r²SCAN", "starting_structure": "a measured one from the Crystallography Open Database"}, "values": {"host_band_gap_eV": 4.65, "stable_charges": [2, 0, -2], "further_charges_may_be_stable": true, "transition_levels": [{"charges": "+2/0", "above_valence_band_eV": 1.15, "below_conduction_band_eV": 3.5}, {"charges": "0/-2", "above_valence_band_eV": 2.47, "below_conduction_band_eV": 2.18}]}, "ground_state": {"method": "r²SCAN", "program": "our DFT code", "energy_above_hull_meV_per_atom": 0, "magnetic_order": "none"}, "notes_on_the_results": {"notes": ["Charges from +2 to −2 were calculated, in a supercell of 48 atoms whose images lie 9.7 Å apart. There, at one mean-value k-point, away from Γ, VASP relaxed 18 defect structures with PBEsol, and then, with r²SCAN, the best at each charge that the defect held. A relaxation stops, often at its first step in the second functional, once it is predicted to gain under 4 meV more in the first or 8 meV in the second, and that gain is counted. One that runs out of steps may have up to 50 meV left. The size correction (after Kumagai and Oba) uses a static permittivity of 64.", "VASP then ran HSE06 on six of the defect's structures and on the perfect cell, with the atoms held. Those are the states that were stable in r²SCAN or might become so, and the hybrid hasn't tested any other charge. The valence-band top is the perfect cell's highest level, moved by r²SCAN's step from its k-point to the true top, and the gap of 4.7 eV is HSE06's by our DFT code. These values leave out spin–orbit coupling, which narrows the ground state's gap by 0.05 eV.", "As the Fermi level rises through the gap, the defect's charge goes from +2 to 0, then −2. (+2/0) lies 1.15 eV above the valence-band top and 3.50 eV below the conduction-band bottom. It takes more than one electron at once, but there the charge +1 lies 0.00 eV higher, so near that a negative U isn't shown. (0/−2) lies 2.47 eV above the valence-band top and 2.18 eV below the conduction-band bottom. It takes more than one electron at once (negative U), and there the charge −1 lies 0.38 eV higher.", "Counting from the valence-band top, the study from r²SCAN's energies, in the same gap, has (+2/+1) at 0.93 eV; (+1/0) at 1.22 eV; (0/−2) at 2.44 eV.", "At a charge of −2, it has 2 Te at 1.96 to 2.38 Å and 1 Sn at 2.19 Å, and one O atom has moved 0.9 Å away from it. At a charge of 0, it has 1 Te at 1.76 Å. At a charge of +2, it has 1 O at 1.47 Å.", "At a charge of +2, HSE06 leaves a force of 0.9 eV/Å, net of any in the perfect cell, on an atom, so that state might gain up to some tenths of an eV by relaxing.", "In r²SCAN another spin lay about as low at a charge of +2. The hybrid wasn't run with that spin, so such a charge may be more stable than it seems here.", "HSE06 often makes so wide a gap too narrow, by a few tenths of an eV or, in the widest, by over 2 eV, so levels may lie further from one edge or both than is given, and one just inside the true gap may be missed."], "on_the_method": {"known_error": "This sort of defect wasn't checked systematically, but donors' levels deeper than 0.1 eV were 0.3 eV from measured ones on average, and anion vacancies' 0.5 eV."}}, "run_times": {"this_property": ["Our DFT code, r²SCAN single point (48 atoms, 3×3×3 k-mesh): 22 s on 4 vCPUs (Intel Xeon).", "Our DFT code, HSE06 single point (48 atoms, 2×2×2 k-mesh): 2.0 min on 16 vCPUs (Intel Xeon).", "Our DFT code, r²SCAN single point with band energies (48 atoms, 3×3×3 k-mesh, bands at 4 k-points): 21 s on 16 vCPUs (AMD EPYC).", "Our DFT code, r²SCAN DFPT Γ-point phonons, permittivity and Born charges with their ground state (48 atoms, 3×3×3 k-mesh, further k-points of its own for the field's response): 3.2 min on 16 vCPUs (AMD EPYC).", "pydefect, finite-size charge corrections, 28 runs: 2 to 3 s each on 4 vCPUs (AMD EPYC), summing to 67 s.", "Its runs, timed or not, include those on the perfect crystal, and the semilocal search for the defect's structures."]}}